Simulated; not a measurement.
{"material": "amorphous SiO₂/largely crystalline HfO₂ with an oxide layer of 75% Al and 25% Y", "family": "dipole layers between amorphous silica and largely crystalline hafnia", "design": {"dopant": "Al", "codopant": "Y", "share": 25}, "added_cations_1e14_per_cm2": {"Al": 5.44, "Y": 1.81}, "method": "Learned potentials made this structure. NEP89 quenched the two films, and PET-MAD relaxed them, and then, with every mass set to 25 u, melted the middle of the stack at 5000 K, held it at 3200 K for 4.5 ps, cooled it to 1400 K in 9 ps and then to 100 K, and relaxed it. r²SCAN at 500 eV (PAW, Γ point, dipole correction) then relaxed it for up to 12 steps, towards 0.12 eV/Å. Atoms tagged 0 stayed where the potentials put them, and those tagged 2 moved as one body. The undoped stacks' and crystalline oxides' values were calculated beforehand in the DFT code, with the same PAW files. A threshold shift is the vacuum step of a blank, which is the same stack with a layer of HfO₂, less this stack's.", "check_against_measurements": "This method missed its check: for six elements, differences between mean shifts were 0.32 V off, where 0.25 was allowed and predicting no change gives 0.44. That supports a large change's direction, and not its size. The other quantities are unchecked. Measured with Al alone, in other stacks: +40 mV for each 10¹⁴/cm² (Suarez-Segovia et al., IEEE Electron Device Letters), and +0.12 V for 0.56 nm of its oxide (Zheng et al., IEEE Transactions on Electron Devices, 2022). Measured with Y alone, in other stacks: −0.14 V for 0.1 nm of its oxide, and −0.22 V for 0.7 nm (Zheng et al., IEEE Transactions on Electron Devices, 2022).", "limits": "There is no silicon channel, gate metal or fixed charge, and the layer was put at the interface by hand. The potentials have no explicit long-range electrostatics. PET-MAD's energies favour large dipoles more than r²SCAN's do, so it probably exaggerates differences between layers. The slab's free faces can set its gap. The melt's height is fixed by an assumed volume for each oxide, which the added thickness mostly repeats.", "note": "This is one small glass. Its step scatters from glass to glass by 0.6 to 1.2 V, depending on the layer, so only the mean of many is a prediction. A state's shares are as the DFT code divides it among the atoms, and another division would give other shares.", "zero_of_the_shifts": "The blank only adds HfO₂ to HfO₂, which should shift nothing, yet its vacuum step lies 0.26 ± 0.05 V from that of the stack with no layer, for an unknown cause. So the zero of these shifts is unsure by about that much, and those from the blank were mostly more negative than the measured ones. This layer's mean shift is negative from the blank and positive from the stack with no layer, so the calculation doesn't show which way it moves a threshold.", "threshold_shift_of_all_cells_V": {"mean": -0.074, "standard_error": 0.081, "cells": 128, "mean_from_the_stack_with_no_layer": 0.19}, "r2SCAN": {"vacuum_step_hafnia_less_silica_eV": -3.199, "slab_gap_eV": 2.801, "highest_filled_state_shares": {"Si": 0.04, "O": 0.95, "Hf": 0.0, "Al": 0.0, "Y": 0.02}, "lowest_empty_state_shares": {"Si": 0.0, "O": 0.4, "Hf": 0.6, "Al": 0.0, "Y": 0.0}, "threshold_shift_V": 2.578, "largest_force_left_eV_per_angstrom": 0.081, "dopants": {"Al": {"effective_coordination_number": 3.94, "oxygen_bond_angstrom": 1.777, "share_of_its_oxygens_on_Si": 0.48, "share_of_its_oxygens_on_Hf": 0.65}, "Y": {"effective_coordination_number": 4.41, "oxygen_bond_angstrom": 2.198, "share_of_its_oxygens_on_Si": 0.89, "share_of_its_oxygens_on_Hf": 0.11}}, "Si_O_Si_bridges": 39, "oxygens_on_one_Si": 18, "O_O_bonds": 0}, "structure_from_the_learned_potentials": {"cell_angstrom": [10.5, 10.5, 29.0], "elements": "Si O O Si Si O O O O Si O O O Si O Si O Si O O O O Si O Si Si Si Si O O Si O O O Si Si Si Si O O O O Si O O O Si O O O O O O O O Si O O O O O O O O O Si O Si O Si O Si O O O Hf O O Hf O Hf Hf Hf O O Hf Hf O Hf O O O Hf O Hf O O O O O Hf Hf O O Hf O Hf O O O O O O Hf Hf O O Hf O O O O O Hf O Hf O O O Hf O Hf O O O Hf Hf O O Hf O O O O O O Al O Y O Al O O O Al Al O O Al O Y Al O O", "tags": "01111010111010101101110001110011001101001000010100111111110111100010000121221121212121122221121111212221221111211112212212112222221221121211212111111111111111111111", "positions_angstrom": [[6.169, 8.598, 8.609], [6.421, 2.934, 14.644], [9.967, 3.215, 9.78], [0.331, 8.397, 11.603], [8.786, 6.263, 12.113], [3.147, 6.063, 6.85], [3.495, 5.922, 11.32], [7.966, 6.501, 6.106], [7.029, 9.248, 11.912], [8.782, 0.458, 15.296], [7.836, 6.056, 13.407], [3.481, 0.656, 8.27], [4.662, 5.193, 13.764], [1.668, 5.991, 7.54], [8.059, 6.849, 10.767], [1.436, 3.488, 6.241], [3.735, 7.912, 15.838], [6.724, 1.492, 13.777], [7.749, 8.847, 8.8], [3.193, 3.784, 17.891], [5.051, 1.292, 10.269], [5.518, 8.066, 9.985], [9.06, 3.06, 6.586], [9.16, 4.525, 7.231], [2.323, 1.757, 8.457], [10.484, 3.865, 11.17], [4.038, 6.317, 12.82], [2.076, 6.244, 10.597], [2.502, 4.258, 5.228], [5.231, 5.897, 5.45], [8.706, 7.768, 9.566], [9.31, 4.777, 11.822], [0.892, 1.212, 8.979], [1.892, 6.64, 9.02], [5.662, 8.523, 11.546], [7.908, 6.289, 14.993], [6.396, 6.218, 6.594], [4.027, 0.163, 12.747], [6.425, 4.864, 7.531], [9.197, 1.808, 7.62], [9.929, 7.369, 12.517], [5.918, 7.503, 7.45], [6.14, 3.351, 6.954], [2.119, 2.193, 6.905], [5.834, 2.175, 8.024], [2.938, 2.733, 9.674], [3.899, 4.96, 5.877], [4.379, 9.522, 11.733], [10.445, 3.09, 5.646], [4.702, 3.563, 6.205], [2.57, 0.252, 16.53], [10.361, 3.692, 17.918], [1.142, 4.972, 10.866], [0.47, 2.721, 12.196], [5.259, 7.348, 12.581], [3.905, 2.263, 10.912], [1.698, 7.666, 11.27], [8.945, 0.785, 9.966], [7.493, 2.953, 6.072], [2.74, 6.86, 13.703], [0.498, 9.876, 12.176], [9.9, 8.615, 10.259], [2.107, 1.239, 19.539], [9.209, 6.753, 8.438], [0.376, 6.528, 6.619], [5.028, 0.92, 8.688], [9.758, 0.433, 14.069], [9.854, 1.72, 9.102], [5.696, 10.062, 8.188], [9.309, 6.097, 6.989], [1.32, 4.409, 7.601], [2.42, 7.048, 15.276], [7.245, 10.233, 21.954], [9.205, 9.88, 16.421], [1.992, 2.497, 23.72], [5.496, 3.868, 22.245], [1.86, 8.839, 20.098], [8.986, 8.906, 20.009], [3.747, 6.452, 23.348], [5.513, 3.67, 20.081], [1.995, 3.867, 22.247], [1.85, 10.218, 18.348], [8.995, 9.119, 22.247], [5.506, 8.553, 20.082], [5.498, 5.307, 23.771], [5.525, 10.433, 18.38], [0.219, 7.417, 19.532], [7.244, 7.707, 21.763], [0.247, 6.454, 23.348], [0.242, 7.706, 21.763], [8.995, 7.748, 23.721], [0.228, 8.962, 18.106], [0.272, 2.523, 19.65], [5.497, 0.057, 23.77], [8.746, 5.093, 18.272], [5.268, 0.998, 13.338], [9.024, 6.325, 19.948], [9.052, 1.228, 19.881], [1.992, 7.747, 23.723], [7.082, 8.887, 18.104], [1.994, 9.118, 22.249], [7.247, 6.453, 23.347], [3.74, 7.706, 21.764], [7.283, 0.93, 18.097], [0.245, 1.204, 23.345], [0.245, 10.231, 21.957], [8.937, 10.31, 18.464], [5.489, 1.12, 19.996], [1.962, 3.626, 20.181], [3.69, 9.316, 18.452], [0.241, 2.455, 21.761], [1.186, 2.379, 15.592], [8.296, 4.913, 15.871], [7.201, 2.4, 19.608], [7.379, 7.606, 19.69], [8.995, 0.057, 23.771], [3.739, 2.455, 21.762], [3.042, 2.358, 16.393], [0.247, 4.983, 21.958], [1.996, 0.056, 23.771], [4.401, 1.582, 17.793], [5.493, 2.498, 23.716], [1.998, 6.415, 19.147], [3.592, 7.748, 19.683], [1.998, 5.305, 23.772], [3.746, 1.204, 23.346], [8.992, 2.498, 23.717], [3.746, 4.982, 21.957], [5.493, 7.748, 23.719], [8.996, 3.869, 22.245], [7.234, 0.402, 14.878], [7.246, 1.205, 23.344], [3.745, 10.231, 21.957], [4.324, 6.574, 18.152], [3.749, 2.696, 14.703], [5.495, 9.119, 22.246], [3.833, 2.593, 19.606], [7.241, 2.458, 21.76], [8.92, 3.738, 20.031], [5.642, 7.624, 16.905], [8.996, 5.307, 23.771], [2.356, 5.717, 16.184], [7.246, 4.984, 21.955], [8.894, 7.457, 15.397], [10.029, 6.648, 17.697], [7.035, 6.318, 18.219], [2.862, 5.511, 17.819], [8.848, 2.056, 15.952], [1.184, 1.181, 13.391], [5.292, 9.67, 16.413], [4.831, 3.526, 13.616], [6.394, 6.677, 15.47], [1.177, 8.028, 15.599], [4.573, 3.3, 11.905], [10.408, 2.427, 16.712], [3.689, 9.674, 15.638], [7.716, 1.785, 12.618], [7.394, 3.508, 17.815], [10.146, 8.024, 16.435], [3.161, 10.21, 14.041], [8.726, 0.044, 11.851], [7.523, 3.335, 16.036], [0.152, 1.11, 17.935], [3.05, 1.234, 11.957]]}, "structure_after_r2SCAN": {"cell_angstrom": [10.5, 10.5, 29.0], "elements": "Si O O Si Si O O O O Si O O O Si O Si O Si O O O O Si O Si Si Si Si O O Si O O O Si Si Si Si O O O O Si O O O Si O O O O O O O O Si O O O O O O O O O Si O Si O Si O Si O O O Hf O O Hf O Hf Hf Hf O O Hf Hf O Hf O O O Hf O Hf O O O O O Hf Hf O O Hf O Hf O O O O O O Hf Hf O O Hf O O O O O Hf O Hf O O O Hf O Hf O O O Hf Hf O O Hf O O O O O O Al O Y O Al O O O Al Al O O Al O Y Al O O", "tags": "01111010111010101101110001110011001101001000010100111111110111100010000121221121212121122221121111212221221111211112212212112222221221121211212111111111111111111111", "positions_angstrom": [[6.169, 8.598, 8.609], [6.075, 3.016, 14.524], [9.905, 3.227, 9.758], [0.184, 8.39, 11.664], [8.628, 6.237, 12.085], [3.147, 6.063, 6.85], [3.297, 5.915, 11.374], [7.966, 6.501, 6.106], [6.847, 9.245, 11.973], [8.447, 0.655, 15.208], [7.579, 6.118, 13.327], [3.481, 0.656, 8.27], [4.316, 5.254, 13.855], [1.668, 5.991, 7.54], [7.967, 6.831, 10.72], [1.436, 3.488, 6.241], [3.34, 8.1, 15.798], [6.42, 1.568, 13.647], [7.749, 8.847, 8.8], [2.75, 4.02, 17.828], [4.992, 1.318, 10.274], [5.476, 8.076, 9.978], [9.06, 3.06, 6.586], [9.16, 4.525, 7.231], [2.323, 1.757, 8.457], [10.334, 3.908, 11.154], [3.785, 6.389, 12.855], [1.925, 6.295, 10.599], [2.502, 4.258, 5.228], [5.231, 5.897, 5.45], [8.669, 7.749, 9.554], [9.105, 4.725, 11.847], [0.892, 1.212, 8.979], [1.892, 6.64, 9.02], [5.498, 8.525, 11.543], [7.55, 6.495, 14.881], [6.396, 6.218, 6.594], [3.778, 0.161, 12.64], [6.425, 4.864, 7.531], [9.197, 1.808, 7.62], [9.809, 7.289, 12.525], [5.918, 7.503, 7.45], [6.14, 3.351, 6.954], [2.119, 2.193, 6.905], [5.834, 2.175, 8.024], [2.91, 2.794, 9.617], [3.899, 4.96, 5.877], [4.19, 9.507, 11.666], [10.445, 3.09, 5.646], [4.702, 3.563, 6.205], [2.069, 0.466, 16.375], [9.847, 3.943, 17.837], [0.907, 5.093, 10.864], [0.372, 2.794, 12.182], [5.043, 7.368, 12.592], [3.813, 2.282, 10.87], [1.569, 7.733, 11.256], [8.957, 0.788, 9.991], [7.493, 2.953, 6.072], [2.464, 6.998, 13.671], [0.28, 9.852, 12.306], [9.789, 8.624, 10.316], [1.55, 1.484, 19.488], [9.209, 6.753, 8.438], [0.376, 6.528, 6.619], [5.028, 0.92, 8.688], [9.507, 0.65, 14.061], [9.854, 1.72, 9.102], [5.696, 10.062, 8.188], [9.309, 6.097, 6.989], [1.32, 4.409, 7.601], [2.038, 7.232, 15.206], [6.684, 10.52, 21.859], [8.788, 10.069, 16.355], [1.43, 2.784, 23.625], [4.935, 4.156, 22.149], [1.326, 9.102, 20.02], [8.458, 9.173, 19.922], [3.186, 6.739, 23.252], [4.963, 3.938, 19.994], [1.434, 4.154, 22.152], [1.339, 10.495, 18.228], [8.434, 9.406, 22.152], [4.977, 8.882, 19.972], [4.937, 5.594, 23.676], [4.999, 10.616, 18.364], [-0.288, 7.672, 19.438], [6.683, 7.994, 21.668], [-0.314, 6.741, 23.252], [-0.319, 7.993, 21.668], [8.434, 8.035, 23.625], [-0.232, 9.197, 18.022], [-0.258, 2.772, 19.55], [4.936, 0.344, 23.675], [8.232, 5.336, 18.163], [4.981, 1.016, 13.266], [8.501, 6.587, 19.854], [8.53, 1.487, 19.77], [1.431, 8.034, 23.627], [6.615, 9.104, 18.023], [1.433, 9.405, 22.153], [6.686, 6.741, 23.251], [3.179, 7.993, 21.669], [6.733, 1.145, 18.047], [-0.316, 1.491, 23.25], [-0.316, 10.518, 21.862], [8.407, 10.552, 18.357], [4.964, 1.383, 19.939], [1.406, 3.901, 20.086], [3.136, 9.543, 18.34], [-0.32, 2.742, 21.666], [0.775, 2.675, 15.55], [7.848, 5.129, 15.828], [6.66, 2.652, 19.506], [6.874, 7.842, 19.604], [8.434, 0.344, 23.675], [3.178, 2.742, 21.666], [2.598, 2.589, 16.305], [-0.314, 5.27, 21.862], [1.435, 0.343, 23.676], [3.804, 1.738, 17.786], [4.932, 2.786, 23.621], [1.494, 6.673, 19.051], [3.061, 8.01, 19.582], [1.437, 5.593, 23.677], [3.185, 1.492, 23.25], [8.431, 2.786, 23.621], [3.184, 5.269, 21.862], [4.932, 8.035, 23.623], [8.434, 4.156, 22.15], [6.918, 0.503, 14.78], [6.685, 1.492, 23.248], [3.184, 10.518, 21.862], [3.852, 6.813, 18.112], [3.386, 2.717, 14.619], [4.934, 9.406, 22.151], [3.292, 2.829, 19.522], [6.68, 2.745, 21.665], [8.356, 4.009, 19.941], [5.223, 7.827, 16.8], [8.435, 5.594, 23.675], [1.924, 5.911, 16.122], [6.685, 5.271, 21.86], [8.554, 7.652, 15.256], [9.53, 6.898, 17.618], [6.517, 6.548, 18.13], [2.406, 5.746, 17.764], [8.421, 2.249, 15.884], [0.99, 1.233, 13.361], [4.834, 9.907, 16.394], [4.503, 3.598, 13.592], [6.053, 6.967, 15.349], [0.803, 8.229, 15.528], [4.404, 3.336, 11.895], [9.964, 2.694, 16.618], [3.257, 9.868, 15.585], [7.456, 1.825, 12.523], [6.883, 3.72, 17.697], [9.744, 8.252, 16.337], [2.867, 10.258, 13.926], [8.534, 0.063, 11.834], [7.102, 3.52, 15.925], [-0.344, 1.366, 17.837], [2.86, 1.248, 11.823]]}, "run_times": ["melt and quench of 2 cells with the learned potential PET-MAD, 64 runs (164 atoms): 2,008 to 5,995 s each on 4 vCPUs (AMD EPYC, Intel Xeon).", "r²SCAN relaxation, 128 runs (164 atoms): 88 to 833 s each on 16 vCPUs (AMD EPYC, Intel Xeon).", "HSE06 single point, 4 runs (164 atoms): 411 to 614 s each on 16 vCPUs (AMD EPYC)."]}